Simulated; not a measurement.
{"formula": "Li2Cu2HfTe4", "space_group": "C2/m", "property": "band gap", "method": {"name": "HSE06, without phonons or spin–orbit coupling, but for the values that name the coupling", "program": "dft", "known_error": "In our tests HSE06 closed several narrow gaps, of up to 0.3 eV, and an optical one of 0.75 eV. A zero can also be false where the real crystal has a lower symmetry."}, "notes": ["The calculation keeps the crystal's symmetry, so it could miss a gap that needs orbitals or charges to order, or atoms to pair.", "The remaining notes are on the crystal's structure and ground state.", "r²SCAN+rVV10 puts Cu's and Ag's filled d levels too high, so such a compound's gap is typically 0.6 to 1.1 eV too narrow, and can close."], "values": {"band_gap_eV": 0.0, "band_gap_with_spin_orbit_eV": 0.0}, "structure": {"cell": {"a": 15.016, "b": 4.011, "c": 7.996, "beta": 118.57}, "sites": [["Li", "4i", 0.1299, 0, 0.691], ["Cu", "4i", 0.3135, 0, 0.013], ["Hf", "2a", 0, 0, 0], ["Te", "4i", 0.2195, 0, 0.2243], ["Te", "4i", 0.4943, 0, 0.7348]], "relaxed_in": "r²SCAN+rVV10", "starting_structure": "a calculated one from the Alexandria database"}, "ground_state": {"method": "r²SCAN+rVV10", "program": "dft", "energy_above_hull_meV_per_atom": 66, "band_gap_eV": 0.0, "band_gap_with_spin_orbit_eV": 0.0, "magnetic_order": "none"}, "notes_on_the_results": {"notes": ["The bands touch, cross or nearly do, so any gap is under 0.05 eV.", "The band edges aren't followed once the gap has closed, so how far the bands overlap or have crossed is unknown.", "When HSE06 is made self-consistent with spin–orbit coupling, any gap is still under 0.05 eV."]}, "run_times": {"this_property": ["HSE06 single point with band energies (9 atoms, 80 k-points, bands at 8 k-points): 42 s on 16 vCPUs (Intel Xeon).", "HSE06 single point (9 atoms, 80 k-points): 30 s on 16 vCPUs (Intel Xeon).", "HSE06+SOC single point with band energies (9 atoms, 80 k-points, bands at 1 k-point): 5.2 min on 32 vCPUs (Intel Xeon).", "Together these used 3.1 vCPU-hours."]}}